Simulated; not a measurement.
{"material": "amorphous In₈₂Mg₁₈ oxide", "nominal_atomic_percent": {"In": 34.02, "Mg": 7.47, "O": 58.51}, "how_its_cells_were_made": "The learned potential PET-MAD-S 1.6 cooled 6 melts of about 100 atoms (starting temperature 3200 to 3500 K) at 71 to 680 K/ps, with its pressure corrected to DFT's, to 45% of their starting temperature, and then to 300 K in a few ps. VASP, in r²SCAN+rVV10 without spin, then relaxed each glass's atoms and volume at 0 K. Springs kept the hot anions from pairing. So fast a quench leaves more disorder than a real glass has, and the composition may really crystallise or unmix.", "cell": "Number 6 of 6. One cell's values scatter about the glass's.", "atoms_in_the_cell": {"In": 34, "Mg": 8, "O": 59}, "structure": {"method": "A learned potential's quench, last relaxed in r²SCAN+rVV10 by our DFT code.", "cubic_cell_side_angstrom": 10.922, "positions_angstrom": {"In": [[0.87, 4.19, 5.44], [3.56, 10.08, 6.15], [6.19, 3.43, 4.88], [9.16, 0.61, 1.64], [8.12, 8.31, 2.81], [0.13, 7.02, 3.69], [3.13, 6.83, 10.83], [3.58, 10.13, 9.34], [5.55, 5.63, 2.59], [10.75, 6.01, 0.48], [9.29, 0.65, 8.11], [0.68, 10.27, 4.09], [9.54, 3.07, 10.42], [5.67, 7.56, 8.27], [6.37, 1.33, 10.09], [6.33, 0.62, 7.06], [0.94, 9.3, 0.71], [3.53, 1.89, 4.0], [2.67, 4.99, 3.13], [7.55, 6.22, 10.63], [5.75, 7.81, 5.13], [9.17, 1.67, 4.79], [6.23, 10.89, 3.58], [3.75, 3.69, 10.85], [10.39, 6.32, 8.27], [8.7, 5.07, 2.79], [5.64, 8.9, 0.56], [8.42, 6.03, 5.85], [0.76, 8.84, 7.07], [8.75, 9.14, 9.87], [3.18, 8.47, 3.35], [1.29, 1.28, 7.21], [8.81, 9.16, 6.01], [6.68, 4.05, 8.21]], "Mg": [[2.78, 6.31, 6.51], [1.37, 1.63, 10.33], [9.41, 3.56, 7.17], [3.88, 2.97, 7.26], [1.07, 2.0, 2.3], [6.54, 2.44, 1.81], [1.63, 4.29, 8.52], [3.51, 0.58, 1.28]], "O": [[2.48, 2.41, 8.75], [0.05, 4.63, 7.29], [10.74, 1.92, 0.77], [4.98, 1.26, 2.47], [5.55, 2.14, 8.28], [9.41, 7.07, 9.98], [5.69, 1.37, 5.19], [7.19, 7.74, 6.74], [6.04, 5.68, 9.34], [2.13, 10.74, 10.81], [3.74, 8.52, 1.36], [6.92, 8.23, 9.94], [9.99, 7.41, 6.37], [7.32, 6.48, 4.1], [3.02, 5.15, 9.63], [4.92, 10.87, 10.78], [8.16, 3.39, 5.58], [8.77, 4.72, 0.68], [1.43, 7.08, 7.83], [4.32, 7.55, 6.66], [2.57, 2.34, 0.91], [0.05, 10.61, 6.09], [0.07, 4.57, 9.89], [9.94, 5.23, 4.44], [9.83, 9.82, 0.61], [5.68, 3.09, 0.12], [7.53, 10.86, 9.0], [10.9, 1.51, 8.91], [10.48, 0.93, 3.3], [5.43, 4.27, 6.6], [4.62, 9.63, 4.37], [3.85, 5.37, 1.36], [1.76, 6.11, 4.73], [8.41, 5.25, 7.74], [10.69, 2.36, 6.08], [4.26, 8.18, 9.71], [2.59, 4.33, 6.7], [9.79, 9.48, 8.13], [1.18, 7.51, 10.73], [1.19, 8.67, 2.67], [7.82, 1.36, 3.18], [0.93, 5.61, 2.17], [4.39, 6.81, 3.82], [9.5, 6.92, 2.1], [7.23, 9.28, 4.52], [7.96, 1.8, 0.45], [7.12, 9.86, 1.79], [4.4, 3.86, 3.76], [6.63, 7.02, 1.45], [1.71, 3.17, 3.76], [3.08, 1.32, 6.01], [8.27, 0.36, 6.27], [8.38, 2.7, 8.65], [2.17, 10.27, 7.83], [9.85, 8.84, 4.08], [5.02, 10.08, 7.65], [2.06, 8.97, 5.2], [6.91, 4.05, 2.88], [2.3, 0.41, 2.99]]}}, "density": {"method": "The volume that VASP's r²SCAN+rVV10 gave after the learned potential's quench.", "known_error": "It was 4% from the measured density (root mean square) in 45 oxide glasses and dense films.", "g_per_cm3": 6.43}, "thermal_conductivity": {"method": "Calculated by the harmonic theory of Allen and Feldman, in r²SCAN+rVV10 without spin, by our plane-wave PAW DFT code. That relaxed the cell's atoms again at its volume, to 0.003 eV/Å, and found its force constants by perturbation theory, at 500 eV and Γ. They were interpolated to 4×4×4 wavevectors, with the long-ranged forces of the Born charges. A mode's diffusivity sums its couplings to the others by the heat flux, and we gave that sum's delta function a Gaussian's standard deviation of 1.1 meV, which is four spacings of the lower half of the modes. The modes have Bose–Einstein statistics, and the structure is frozen at every temperature. Anharmonicity, the long free paths of sound waves, any electrons' heat and a film's interfaces are left out.", "known_error": "It usually reads low, and it failed its check on films. For about 55 bulk oxide glasses at room temperature, it gave a median 0.8 of the measured value, and 0.65 to 1.1 for eight in ten. About a quarter of those were measured as diffusivities, which we multiplied by our own heat capacities. For 19 oxide and nitride films the median was 0.8 too, but that range was 0.5 to 1.6, and it predicted the changes between one laboratory's films no better than assuming none. In–Zn and In–Ga–Zn oxides read 0.45 to 0.75, and no oxide of Hf or Zr could be checked. Other temperatures are nearly unchecked, and the cold values can be much lower still, as Si₃N₄'s was at 100 K.", "cautions": ["Some of these results are doubtful; see the notes after them."], "at_300_k_w_per_m_k": 0.831, "along_x_y_and_z_at_300_k_w_per_m_k": [0.887, 0.756, 0.849], "by_temperature_w_per_m_k": {"100 K": 0.441, "150 K": 0.594, "200 K": 0.704, "250 K": 0.779, "300 K": 0.831, "400 K": 0.892, "500 K": 0.925, "600 K": 0.944}, "notes_on_the_results": {"cautions": ["In this cell, the Bragg reflections are near or over our limit for a glass, so there may be some crystalline order."]}}, "dielectric_response": {"method": "Perturbation theory in r²SCAN+rVV10 by our DFT code, on a shifted 2×2×2 mesh, with the ions' part from the harmonic modes at Γ. One soft mode can dominate that part in a cell.", "known_error": "These weren't themselves checked against measurements. In 356 oxide cells both constants were a median 2% above those of a method in VASP, whose static constant erred by about 25% against measured oxides. That one was 1.6 to 1.8 times too high for five of nine films with much La or Zr, and only 0.4 to 0.6 of the four highest measured constants, those of Nb₂O₅, SrTa₂O₆, LaLuO₃ and a bismuth borate.", "electronic_dielectric_constant": 4.34, "static_dielectric_constant": 13.9, "mean_born_charges_e": {"In": 3.2, "Mg": 2.08, "O": -2.12}}, "notes_on_the_results": {"remarks": ["3 of the 6 melts showed Bragg peaks at first, and ended amorphous only when cooled again, faster."]}, "run_times": ["r²SCAN+rVV10 relaxation, perturbation theory with a field and Allen–Feldman sums in our DFT code (101 atoms): 739 s on 16 vCPUs (AMD EPYC)."]}